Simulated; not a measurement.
{"formula": "SiO2", "space_group": "P4_12_12", "property": "Bader charges", "method": {"name": "r²SCAN, with Bader's analysis of the density", "program": "our DFT code", "known_error": "In our tests on over 100 crystals, our DFT code's and VASP's mean charges of an element differed by 0.01 e in the median, and by about 0.3 e at most, in perchlorates, where our DFT code's match a calculation with all the electrons."}, "notes": ["A Bader charge is not an oxidation state: in a salt it's usually smaller, and in an alloy it also counts how the atoms share the space.", "Our own script averages the atoms' charges, and gives any maximum of the density on a bond between two like atoms of a non-metal or metalloid to those atoms.", "The remaining notes are on the crystal's structure and ground state.", "A real form can lie above another if it is made at high pressure or temperature. DFT can also misrank two forms, as r²SCAN puts rutile above anatase, and hcp Co above bcc.", "The gap in r²SCAN is typically 20 to 30% too narrow, by our tests."], "caution": "The crystal's structure or ground state is in some doubt; see the notes after the results.", "structure": {"cell": {"a": 4.982, "c": 6.921}, "sites": [["Si", "4a", 0.1979, 0.1979, 0], ["O", "8b", 0.1086, 0.7617, 0.4311]], "relaxed_in": "r²SCAN", "starting_structure": "a calculated one from the Materials Project"}, "values": {"mean_charges_e": {"Si": 3.37, "O": -1.68}, "mean_basin_volumes_Å3": {"Si": 2.7, "O": 19.1}}, "ground_state": {"method": "r²SCAN", "program": "our DFT code", "energy_above_hull_meV_per_atom": 7, "magnetic_order": "none"}, "notes_on_the_results": {"notes": ["The basins leave out 5% of the cell, where the density is under 0.001 electrons per bohr³.", "The remaining notes are on the crystal's structure and ground state.", "The crystal's relaxation began in space group P2_12_12_1 with 24 atoms in the primitive cell, and ended within 0.03 Å of the higher symmetry of space group P4_12_12.", "The crystal lies 7 meV per atom above another structure of this formula, a measured one (COD 9005017) in space group P3_221."]}, "run_times": {"this_property": ["Our DFT code, r²SCAN single point with Bader charges (12 atoms, 216 k-points): 12 s on 4 vCPUs (AMD EPYC)."]}}